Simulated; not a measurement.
{"formula": "TaRhP", "space_group": "Pnma", "property": "surface energy and work function", "of": {"face": "(0 0 1)", "termination": "Ta, with P at 0.28 Å beneath it as cut"}, "method": {"name": "r²SCAN on a slab", "program": "dft", "known_error": "In our r²SCAN tests, work functions were 0.2 eV too low on average and up to 0.7 (37 faces of 16 crystals), and five elements' mean surface energies within 21% of measurement; compounds' are untested."}, "notes": ["The surface stress is rough: in our test on one face of a metal, it went from 0.8 to 1.9 N/m with the mesh and the thickness.", "The cut breaks 25.5 Ta–Rh (2.92 to 2.94 Å), 17.0 Ta–P (2.71 Å), 8.5 Rh–P (2.34 Å) and 8.5 Ta–Ta (3.38 Å) bonds per nm², for the two new faces together.", "The slab is bare and stoichiometric. A learned potential (PET-OMat) chose its cut and starting positions, from which r²SCAN relaxed it. A reconstruction may have been missed, and no other thickness was tried.", "The values leave out spin–orbit coupling."], "structure": {"cell": {"a": 6.318, "b": 3.73, "c": 7.161}, "sites": [["Ta", "4c", 0.0302, 0.25, 0.1655], ["Rh", "4c", 0.1495, 0.25, 0.5629], ["P", "4c", 0.265, 0.25, 0.8729]], "relaxed_in": "r²SCAN", "starting_structure": "a calculated one from the Materials Project", "slab": {"atoms": 24, "thickness_A": 14.3, "surface_cell": {"a": 3.73, "b": 6.32, "gamma": 90.0}}}, "values": {"surface_energy_J_per_m2": 2.21, "work_function_eV": 4.36, "tensile_surface_stress_averaged_over_directions_N_per_m": 3.2, "outer_atoms_move_out_from_slab_middle_A": {"Ta": -0.2}}, "ground_state": {"method": "r²SCAN", "program": "dft", "energy_above_hull_meV_per_atom": 32, "magnetic_order": "none"}, "notes_on_the_results": {"notes": ["Another cut of this face gives 2.12 J/m²."]}, "run_times": {"this_property": ["The learned potential PET-OMat, first guess at the structure, which DFT may not use (12 atoms): 8 s on 4 vCPUs (AMD EPYC).", "The learned potential PET-OMat, screening and relaxations of candidate slabs, 3 runs (at most 112 atoms): from 40 s (1 face) to 3.5 min (13 faces) on 16 vCPUs, summing to 5.2 min.", "r²SCAN relaxation in a fixed cell, 4 runs (cell with vacuum): from 55 s (24 atoms, 60 k-points, 7 steps) to 81 s (60 atoms, 24 k-points, 9 steps) on 16 vCPUs, summing to 4.4 min.", "r²SCAN single point, 2 runs: 3.7 min (12 atoms, 1,296 k-points) and 4.8 min (60 atoms, 48 k-points, cell with vacuum) on 4 vCPUs (Intel Xeon).", "r²SCAN single point, 5 runs: from 14 s (12 atoms, 1,320 k-points) to 76 s (24 atoms, 135 k-points, cell with vacuum) on 16 vCPUs (Intel Xeon), summing to 3.0 min.", "Together these used 3.9 vCPU-hours.", "These runs were for 4 cuts of its faces together."]}}